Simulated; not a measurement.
{"film": "amorphous In–Zn oxide (In:Zn = 1:1)", "defect": "an oxygen vacancy", "method": "Plane-wave PAW DFT in VASP 6.6.1, with the potentials In_d, Ga_d_GW, Zn, O and H, at 450 eV, in a periodic amorphous cell of about 72 metal atoms, made self-consistent at the one k-point (¼, ¼, ¼). Each run begins with a rough one in PBEsol, which in a charged cell gives a BRMIX warning, as it starts from neutral atoms. Every run is a single point at a structure that r²SCAN relaxed in our DFT code, in a cell that a learned potential had quenched. A defect's structure is a minimum from a search about one site. It needn't be the lowest there, nor its charge the stable one. The cell has one defect for about 100 O, and a uniform background cancels any charge. Its O are matched to the perfect film's by the least movement, which also names any vacant site, and a distance from the defect is from the nearest of that site and its H. r²SCAN and LAK are meta-GGAs, and HSE06 is a screened hybrid. A shift is a core electron's binding energy, as XPS sees it, less its element's mean in the perfect cell. An initial-state shift has no hole, and is that of the depth of r²SCAN's 1s level, for the metals too. A shift with the hole comes from the cost in total energy of taking an electron from one atom's O 1s, In 3d, Ga 2p or Zn 2p shell and out of the cell, while the valence electrons relax, without spin, and the atoms and the other core electrons are held. That cost less the 1s level's depth is set against its mean over eight O, or two atoms of that metal, drawn at random from the perfect cell, and the difference is added to the initial-state shift. A defect's cell is aligned with the perfect one on the levels of the half of the atoms that lie furthest from the defect. The atoms described are any hydroxyl's O, the nearest metal to any H on metal and, where electrons are trapped, the nearby metal or pair of metals whose spheres gain most s electrons in r²SCAN. Beside an H, those must also match the metals that hold the electrons in our DFT code. If that leaves no O or no metal, the most changed one is added, which is that within 4 Å whose 1s level the defect moves most, up or down. In, Ga and Zn count as bonded to O within 2.65, 2.35 and 2.5 Å, and to H within 2.45, 2.2 and 2.25, and H to O within 1.3.", "film's_making": "The film is modelled by 7 cubic, periodic and stoichiometric cells of 162 atoms, with no surface and no hydrogen of their own. A learned potential cooled each from a melt, at 10 K/ps from 1,900 to 700 K, at no pressure. 5 more of this film's cells were dropped for beginning to crystallise. r²SCAN relaxed the cells to zero pressure, though a cube keeps a shear stress of about 1 GPa, and aged them: it put a vacancy (neutral, and +2) or a proton at each O, or a hydride beside each metal atom, relaxed, undid that and relaxed again, and kept any form that was over 0.04 eV lower with no O–O or metal–metal bond. A wider search can still find lower ones. A sputtered or ALD film isn't made so, and its structure may differ.", "known_errors": "An initial-state shift can have the wrong sign beside a defect: in our first 450 or so defects, r²SCAN's hole added 0.4 to 1.0 eV at a hydroxyl, and took 0.3 to 1.0 eV from a metal with trapped electrons, 0.2 ± 0.1 from a hydride's metal and 0.1 ± 0.2 from an O beside a vacancy. Beside a charged defect that was alone, with no free carriers, the shifts would be roughly 0.2 eV higher for each positive charge and lower for each negative one, which can be 100% of them, and that isn't added. The few drawn atoms leave the zero of the shifts with a hole unsure by about 0.04 eV, or 8% of a shift of 0.5 eV. In five defects' cells, a cutoff of 600 eV or four k-points moved r²SCAN's shifts by at most 0.01 eV, or 2% of their mean size. Between gases, such shifts were within about 5% of those of PySCF with all electrons, though each metal had only two or three gases. No larger cell was tried, and no second code has repeated a film.", "lab_check": "Against hydroxyls' measured O 1s shifts in eight crystalline hydroxides and oxyhydroxides, r²SCAN's were 14% (0.16 eV) off on average, mostly too small, which passes our bar of 25%. LAK's and HSE06's were 12% off. In amorphous InGaZnO₄, ZnGa₂O₄ and ZnAl₂O₄, seven separations of O 1s from a metal's line, less the same in that metal's own oxide, were 92% (0.23 eV) off in r²SCAN, which misses that bar, though the sources themselves scatter by 0.1 to 0.3 eV. The shifts of metal–metal bonds in GaSe and InSe had the right sign and were 33% too small, but are too few for a test. No shift at a vacancy or a hydride was checked.", "series": "XPS shifts: oxygen vacancies in amorphous In–Zn oxide (In:Zn = 1:1)", "cell": {"name": "cell 1, site 87", "atoms_with_no_defect": "In36 Zn36 O90", "side_Å": 12.82, "film's_density_g/cm³": 6.32}, "charge": "+2", "metals_about_the_vacant_site_in_the_perfect_film": "In2Zn", "atoms_within_4_Å_of_the_defect_or_described_below,_by_their_numbers_in_this_cell,_xyz_in_Å": "the vacant site: 0.00 0.00 0.00; In 8: -1.70 -0.59 -0.92; In 25: 1.14 -1.45 1.00; O 127: -0.85 -1.90 0.55; O 80: -0.33 -1.05 -2.43; Zn 69: -0.82 2.64 0.10; O 149: -1.80 1.69 -1.31; O 108: 1.17 2.70 0.01; O 93: -1.18 2.01 1.86; O 125: 2.79 -0.17 1.22; O 144: 0.71 -0.58 2.96; Zn 67: 2.78 1.63 0.45; O 102: 2.31 -2.38 -0.61; O 104: -3.41 0.15 0.24; Zn 63: 0.85 0.17 -3.35; O 84: 2.43 0.87 -2.50; Zn 46: -3.05 1.29 1.73; In 3: -0.71 0.88 3.70; O 141: -2.90 -2.20 -1.64", "atoms": [{"line": "O 1s of atom 104", "is": "the most changed O within 4 Å", "neighbours_(and_how_many_O_each_metal_has)": "Zn at 1.91 Å (4 O), Zn at 1.93 Å (3 O), In at 2.19 Å (5 O), In at 2.41 Å (6 O)", "from_the_defect_Å": 3.43, "in_the_perfect_film": "Zn at 1.92 Å (4 O), Zn at 2.09 Å (4 O), In at 2.25 Å (6 O), In at 2.36 Å (6 O)", "moved_from_there_Å": 0.1, "initial-state_shift_in_r²SCAN_eV": 0.51, "of_which_the_change_from_the_perfect_film_eV": 0.45, "shift_with_the_hole_eV": {"r²SCAN": 0.44, "LAK": 0.42, "HSE06": 0.45}}, {"line": "Zn 2p of atom 69", "is": "the most changed metal within 4 Å", "neighbours": "O at 1.90, 1.97, 1.99 and 2.20 Å; nearest metal Zn at 2.91 Å", "from_the_defect_Å": 2.77, "in_the_perfect_film": "O at 1.91, 1.93, 1.97 and 2.03 Å; nearest metal In at 3.02 Å", "moved_from_there_Å": 0.88, "initial-state_shift_in_r²SCAN_eV": 0.41, "of_which_the_change_from_the_perfect_film_eV": 0.8, "shift_with_the_hole_eV": {"r²SCAN": 0.26, "LAK": 0.29, "HSE06": 0.29}}], "other_atoms_within_4_Å": {"columns": "the atom (and its neighbours), its distance from the defect in Å, its initial-state shift in r²SCAN, and the change in that from the perfect film, in eV", "rows": ["In 8 (5 O, was 6 O) 2.02 0.35 0.54", "In 25 (5 O) 2.10 0.03 0.28", "O 127 (In3, was In2Zn2) 2.15 0.01 0.24", "O 80 (In2Zn) 2.67 -0.17 0.23", "O 149 (In3Zn) 2.80 0.46 0.44", "O 108 (Zn4) 2.94 0.49 0.11", "O 93 (In2Zn2) 2.98 -0.23 0.06", "O 125 (In3Zn) 3.05 0.28 0.18", "O 144 (In4) 3.10 0.04 -0.01", "Zn 67 (4 O) 3.26 0.16 0.11", "O 102 (In2Zn2) 3.37 -0.25 -0.10", "Zn 63 (4 O) 3.46 -0.18 0.00", "O 84 (Zn3) 3.59 -0.31 0.03", "Zn 46 (4 O) 3.73 0.09 0.00", "In 3 (6 O) 3.87 -0.27 -0.06", "O 141 (In2Zn) 3.99 -0.08 0.26"]}, "initial-state_shifts_in_r²SCAN_of_the_cell's_89_O": {"mean_change_from_the_perfect_film_of_the_11_within_4_Å_eV": 0.17, "greatest_eV": {"here": 0.57, "at_the_same_sites_in_the_perfect_film": 0.59}, "number_over_+0.8_eV": {"here": 0, "at_the_same_sites_in_the_perfect_film": 0}}, "rough_addition_to_the_shifts_beside_the_defect_if_it_were_alone,_with_no_background_or_free_carriers,_as_a_point_charge_in_the_film's_calculated_static_permittivity_eV": 0.36, "mean_seconds_for_one_hole_on_16_vCPUs,_with_the_last_two_starting_from_r²SCAN's_orbitals": {"the start in PBEsol": 213, "r²SCAN": 519, "LAK": 549, "HSE06": 2410}, "run_times": ["r²SCAN ground state, with core levels and field gradients, in VASP, 2 runs (161 to 162 atoms): 546 to 633 s each on 16 vCPUs (Intel Xeon).", "single points with a core hole in r²SCAN, then LAK, then HSE06, in VASP, 2 runs (161 atoms): 3,461 to 3,924 s each on 16 vCPUs (AMD EPYC).", "LAK ground state, with core levels and field gradients, in VASP (161 atoms): 831 s on 16 vCPUs (AMD EPYC).", "HSE06 ground state, with core levels and field gradients, in VASP (161 atoms): 2,693 s on 16 vCPUs (AMD EPYC)."]}